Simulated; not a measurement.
{"formula": "Zn3Ga13", "space_group": "Cm", "property": "orbital make-up of the electronic states", "method": {"name": "r²SCAN, with Löwdin's projections of the states", "program": "our DFT code", "known_error": "In our tests on 61 crystals, our DFT code and VASP agreed within 0.05 eV on a centre and 1 point on a share nine times in ten, but another choice of orbitals often changes a share by 10 to 60% of itself, and typically moves a centre by 0.1 eV, or by 0.3 for an early metal's d and 0.7 for a metal's p."}, "notes": ["Our DFT code projects the states on free atoms' orbitals, made orthogonal by Löwdin's method, and our own script averages over energy, so counts and shares are approximate.", "A shell's centre is the mean energy of the middle 80% of its filled states, over all its element's atoms, and its marks are the means around their 10% and 90% points. Its count includes its share of the bonds, so a formally empty shell has one too.", "In our tests against measurement (in arXiv:1505.05245 and arXiv:2007.11150), r²SCAN put the d states of Zn and Cd 1.6 to 3.2 eV too high.", "Energies are from the Fermi level, and states are counted down to −17 eV. A shell may have gaps between its marks, so its centre is a mean and needn't be a level. Weight in a distant band can pull a mark far out, and the centre too.", "Densities of states are of both spins, and are converged to about 5%, except beside narrow peaks and in dips. Those at the Fermi level are averaged over about 0.1 eV, so beside a steep edge they take in its tail.", "The rest of the states lies in shells that aren't named, such as most elements' outer s, or in no orbital, as between the atoms. Most metals' empty p shells aren't projected on, so their neighbours' counts and shares take in part of that weight."], "values": {"filled_shells": {"Zn 3d": {"electrons_per_atom": 9.9, "centre_eV": -7.79, "lower_mark_eV": -8.2, "upper_mark_eV": -7.3}, "Ga 4s": {"electrons_per_atom": 1.2, "centre_eV": -5.76, "lower_mark_eV": -10.1, "upper_mark_eV": -1.4}, "Ga 4p": {"electrons_per_atom": 2.0, "centre_eV": -4.09, "lower_mark_eV": -9.1, "upper_mark_eV": -0.6}}, "states_at_the_fermi_level_per_eV_per_atom": 0.38, "mean_states_per_eV_per_atom_in_ranges_from_the_fermi_level": {"−1.5 to 0 eV": 0.35, "−0.3 to 0 eV": 0.38, "0 to 0.3 eV": 0.34, "0 to 1.5 eV": 0.35}, "shares_at_the_fermi_level_percent": {"Ga 4p": 70, "Ga 4s": 20, "Zn 3d": 1, "the rest": 10}, "states_at_the_fermi_level_per_eV_per_atom_of_its_element": {"Zn 3d": 0.011, "Ga 4s": 0.093, "Ga 4p": 0.32}}, "structure": {"cell": {"a": 10.579, "b": 10.178, "c": 5.401, "beta": 104.82}, "sites": [["Zn", "2a", 0, 0, 0], ["Zn", "2a", 0.0005, 0, 0.5028], ["Zn", "2a", 0.231, 0, 0.3676], ["Ga", "2a", 0.2394, 0, 0.8725], ["Ga", "2a", 0.4993, 0, 0.4975], ["Ga", "2a", 0.5022, 0, -0.0003], ["Ga", "2a", 0.771, 0, 0.6374], ["Ga", "2a", 0.7715, 0, 0.1374], ["Ga", "4b", 0.2251, 0.238, 0.1152], ["Ga", "4b", 0.2237, 0.2381, 0.6127], ["Ga", "4b", 0.486, 0.255, 0.2429], ["Ga", "4b", 0.4849, 0.2532, 0.7428]], "relaxed_in": "r²SCAN", "starting_structure": "a calculated one from the Alexandria database"}, "ground_state": {"method": "r²SCAN", "program": "our DFT code", "energy_above_hull_meV_per_atom": 103, "magnetic_order": "none"}, "notes_on_the_results": {"notes": ["Within 1.5 eV of the Fermi level the density of states, per eV and atom and averaged over about 0.1 eV, is highest (0.39) at the lower end of that range. Within 1.5 eV of the Fermi level it is lowest (0.31) at −0.95 eV."]}, "run_times": {"this_property": ["Our DFT code, r²SCAN single point with density of states (16 atoms, 175 k-points, 1,053-point k-mesh for the density of states): 2.0 min on 16 vCPUs (AMD EPYC)."]}}